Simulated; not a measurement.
{"formula": "YPt6B2", "space_group": "P6/mmm", "property": "optical response and colour of a metal", "method": {"name": "r²SCAN", "program": "dft", "known_error": "In our tests on 21 metals, its reflectance near 633 nm missed the measured one by 4 percentage points in the median, but by 19 to 28 in copper, TiN and AuAl₂, and in an earlier test by 38 in VN."}, "notes": ["The spectrum is that of independent particles, without local fields or spin–orbit coupling. The free electrons' damping isn't calculated, but taken as 0.1 eV. The transitions between bands are smeared by 0.1 eV, and their lifetimes, which would smooth peaks and dips, are left out.", "A reflectance is a flat surface's at normal incidence, and the colour is that of its mirror reflection in daylight. They and ε are means over polarisations. The film is free-standing and has that mean ε, and the sunlight is AM1.5G. The sphere is far smaller than the wavelength, and a value for a range is a mean over photon energy. The dip is the lowest clear local minimum from 390 to 750 nm, and its place is only rough.", "The lowest plasmon is taken as the first energy at which ε₁ rises through zero with an ε₂ under 2, or under 5 if that zero is sharp."], "values": {"unscreened_plasma_energy_of_free_electrons_eV": 5.44, "least_unscreened_plasma_energy_over_polarisations_eV": 5.27, "polarisation_of_plasmon_and_onset": "none, as they are those of the mean ε", "lowest_plasmon_eV": null, "interband_onset_eV": null, "reflectance_percent": {"450 nm": 58, "550 nm": 54, "633 nm": 50, "650 nm": 51}, "permittivity_at_633_nm": {"ε1": 1.5, "ε2": 17}, "dip_in_reflectance": {"wavelength_nm": 610, "reflectance_percent": 49}, "interband_ε2": {"0.5 eV": 43, "0.75 eV": 17, "1 eV": 23, "1.25 eV": 22, "1.5 eV": 20, "2 eV": 17, "3 eV": 11, "5 eV": 8.1}, "colour_CIELAB": {"L*": 78, "a*": -4, "b*": -4, "C*": 6}, "sunlight_absorbed_by_an_opaque_piece_percent": 40, "daylight_through_a_10_nm_film_percent": 21, "width_of_hyperbolic_range_eV": 0.0, "absorption_of_a_small_sphere_in_water_um2_per_um3": {"400 to 700 nm": 17, "700 to 1350 nm": 6.4}, "mean_interband_ε2_from_800_to_2500_nm": 22}, "structure": {"cell": {"a": 5.547, "c": 5.523}, "sites": [["Y", "1a", 0, 0, 0], ["Pt", "6i", 0.5, 0, 0.2454], ["B", "2d", "1/3", "2/3", 0.5]], "relaxed_in": "r²SCAN", "starting_structure": "a guess, made by putting other elements into another crystal's structure, and relaxing or resizing it with learned potentials"}, "ground_state": {"method": "r²SCAN", "program": "dft", "energy_above_hull_meV_per_atom": 0, "magnetic_order": "none"}, "notes_on_the_results": {"notes": ["The free electrons' plasma energy is 5.44 eV (5.3 across c and 5.8 along c). The mean ε₁ first rises through zero at 1.77 eV, but with an ε₂ of 18 that is too damped to count as a plasmon. The mean ε has no plasmon up to 24 eV.", "Up to 8 eV, the mean ε₂ of the transitions between bands has local peaks of 24 at 1.1 eV and 23 at 2.4 eV. It is already over 1 at 0.3 eV, the lowest energy that is looked at, so no onset is given.", "At 633 nm, by axis, ε is −0.16 + 15i across c and 4.9 + 22i along c. Depending on the polarisation, it reflects 49% across c and 52% along c, a contrast of 3 points.", "The absorption of a small sphere of it in water has no strong, clear peak between 0.5 and 5 eV, but rises to 57 μm² per μm³ by 5 eV. The sphere's plasmon needs ε₁ near −3.5 and a small ε₂.", "From 3.35 eV to 5.59 eV, ε₁ is negative for one polarisation and positive for another, and that is the widest of several such stretches. But to count as hyperbolic it has to be larger in size than ε₂ in both, and no such range is 0.05 eV wide. Within that stretch it comes nearest at 4.80 eV, where ε is 2.6 + 7.6i across c and −2.2 + 6.5i along c."]}, "run_times": {"this_property": ["r²SCAN single point with independent-particle optics (9 atoms, 8×8×8 k-mesh, 80 empty bands, k·p interpolation between the k-points): 40 min on 4 vCPUs (AMD EPYC)."]}}